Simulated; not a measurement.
{"material": "amorphous Si₇₇H₁₂N₁₁ at 2.346 g/cm³", "nominal_atomic_percent": {"H": 12.0, "N": 11.0, "Si": 77.0}, "how_its_cells_were_made": "Learned potentials (NEPs) cooled 6 melts of about 109 atoms (starting temperature 2600 to 3100 K) at 5.7 to 26 K/ps, at the stated density. Of several coolings of each, the amorphous one of lowest energy was annealed by the learned potential PET-MAD. The amorphous ones were 4 from NEP89 and 2 from the NEP fitted to PBEsol. VASP, in r²SCAN+rVV10 without spin, then relaxed each glass's atoms at 0 K. Springs hindered gas molecules from forming while it was hot. The density is an input. So fast a quench leaves far more dangling bonds than a real film has, and the composition may really crystallise or unmix.", "cell": "Number 2 of 6. One cell's values scatter about the glass's.", "atoms_in_the_cell": {"H": 12, "N": 12, "Si": 82}, "structure": {"method": "A learned potential's quench, last relaxed in r²SCAN+rVV10 by our DFT code.", "cubic_cell_side_angstrom": 12.068, "positions_angstrom": {"H": [[6.02, 1.53, 3.56], [7.46, 1.76, 1.32], [9.08, 5.93, 2.59], [6.22, 10.95, 0.38], [5.67, 11.5, 10.16], [7.92, 0.27, 4.13], [3.49, 1.75, 7.67], [5.24, 0.15, 2.13], [6.11, 11.14, 4.3], [5.42, 2.69, 11.62], [7.65, 0.06, 11.48], [7.09, 0.58, 5.81]], "N": [[6.84, 10.18, 6.59], [8.03, 9.47, 11.89], [5.14, 2.52, 5.79], [3.61, 0.11, 5.68], [5.56, 0.43, 7.78], [10.44, 10.02, 7.75], [3.77, 1.22, 10.06], [8.02, 9.57, 9.07], [8.4, 0.02, 7.99], [9.76, 11.24, 10.32], [5.88, 8.07, 8.52], [4.64, 3.66, 3.04]], "Si": [[0.72, 7.05, 0.87], [4.4, 1.6, 11.65], [4.46, 1.21, 6.71], [11.82, 3.07, 2.77], [11.66, 9.0, 0.34], [10.93, 5.94, 0.04], [4.66, 12.04, 9.22], [3.02, 10.64, 3.02], [7.22, 5.4, 5.65], [11.48, 8.69, 8.64], [6.99, 11.86, 7.04], [0.69, 4.73, 9.23], [8.23, 8.47, 10.42], [6.04, 4.44, 2.32], [4.09, 4.84, 8.05], [3.02, 3.89, 2.36], [8.69, 11.09, 11.73], [1.18, 6.98, 9.31], [10.81, 10.04, 6.05], [3.0, 10.65, 6.2], [2.51, 2.13, 0.86], [2.33, 6.99, 11.34], [2.39, 7.68, 5.94], [1.81, 7.35, 2.85], [10.45, 0.81, 10.11], [9.53, 3.02, 3.35], [10.04, 3.07, 7.06], [0.76, 0.52, 0.9], [1.37, 4.11, 4.05], [3.07, 6.92, 8.0], [1.03, 9.52, 3.39], [10.52, 7.9, 10.66], [0.36, 0.63, 8.79], [9.85, 11.8, 1.63], [8.8, 1.65, 8.55], [4.03, 8.54, 11.45], [8.95, 6.43, 1.18], [2.9, 0.89, 4.25], [3.14, 4.97, 0.16], [10.48, 6.83, 7.42], [1.15, 10.65, 11.73], [1.7, 2.59, 5.76], [9.25, 0.73, 3.67], [8.02, 4.66, 12.01], [0.65, 0.81, 3.25], [7.63, 8.45, 3.57], [9.9, 8.56, 4.29], [6.93, 6.76, 9.31], [1.0, 10.49, 9.32], [6.27, 9.81, 4.96], [6.31, 6.39, 3.68], [5.46, 7.53, 0.82], [5.57, 5.29, 0.15], [4.05, 9.06, 4.71], [5.05, 11.79, 0.72], [2.2, 3.53, 7.87], [7.14, 8.9, 7.73], [8.5, 4.85, 9.73], [11.83, 1.59, 6.62], [9.21, 10.74, 8.74], [7.07, 3.25, 8.77], [11.1, 0.09, 4.96], [9.35, 4.43, 5.18], [1.5, 3.55, 11.19], [8.15, 6.91, 7.21], [1.01, 6.26, 4.69], [7.62, 8.42, 1.17], [2.22, 1.94, 9.58], [4.83, 2.27, 4.06], [10.77, 6.45, 5.13], [11.59, 3.66, 0.48], [10.96, 9.76, 2.43], [5.84, 3.85, 6.75], [4.33, 8.47, 9.12], [5.6, 4.82, 9.85], [0.99, 9.57, 5.72], [4.24, 7.44, 2.91], [3.21, 10.39, 8.49], [10.83, 1.48, 0.22], [10.56, 4.76, 8.59], [7.9, 3.14, 1.7], [3.26, 10.32, 0.64]]}}, "density": {"method": "It's an input.", "g_per_cm3": 2.35}, "pressure": {"method": "The static pressure at that density, in r²SCAN+rVV10 by our DFT code.", "known_error": "It was within 1.5 GPa of VASP's in 19 films. It depends on the quench, and isn't a prediction of a deposited film's stress.", "gpa": 0.6}, "thermal_conductivity": {"method": "Calculated by the harmonic theory of Allen and Feldman, in r²SCAN+rVV10 without spin, by our plane-wave PAW DFT code. That relaxed the cell's atoms again at its volume, to 0.003 eV/Å, and found its force constants by perturbation theory, at 500 eV and the k-point (¼, ¼, ¼). They were interpolated to 4×4×4 wavevectors. The long-ranged forces of the Born charges are left out in this cell, where the filled and empty levels at that k-point, which may be a defect's, lie within 0.5 eV, and the levels there are smeared by 0.05 eV. A mode's diffusivity sums its couplings to the others by the heat flux, and we gave that sum's delta function a Gaussian's standard deviation of 1.2 meV, which is four spacings of the lower half of the modes. The modes have Bose–Einstein statistics, and the structure is frozen at every temperature. Anharmonicity, the long free paths of sound waves, any electrons' heat and a film's interfaces are left out.", "known_error": "It failed its check, and can read far too low. For 17 films of silicon nitride, silicon and carbon at room temperature, it gave a median 0.7 of the measured value, and 0.4 to 1.0 for eight in ten. It told them apart no better than one constant does. Hydrogenated silicon came out at a third of the measured value, and a bulk diamond-like carbon at under a tenth. Three carbon films read 0.8 to 1.5 at room temperature, and 0.4 to 0.9 at 100 K.", "cautions": ["Some of these results are doubtful; see the notes after them."], "at_300_k_w_per_m_k": 0.726, "along_x_y_and_z_at_300_k_w_per_m_k": [0.691, 0.721, 0.766], "by_temperature_w_per_m_k": {"100 K": 0.428, "150 K": 0.567, "200 K": 0.647, "250 K": 0.696, "300 K": 0.726, "400 K": 0.76, "500 K": 0.777, "600 K": 0.787}, "notes_on_the_results": {"cautions": ["In this cell, halving or doubling the Gaussian changes the value at 100 K by 16%."]}}, "run_times": ["r²SCAN+rVV10 relaxation, perturbation theory and Allen–Feldman sums in our DFT code (106 atoms): 673 s on 16 vCPUs (AMD EPYC)."]}